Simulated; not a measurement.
{"series": "A free film of monoclinic (P2₁/c) HfO2 with (001) faces, 6 layers of cations thick, at its crystal's own lattice, bare", "what_changes": "the cell, in which a larger one allows more reconstructions", "about": "These values are gathered from the members' own records, and the series may have further members that aren't given here. A pair of members is compared in the methods that have both. The methods disagree on it if two put it in opposite orders, each by more than any stated margin, and it's otherwise too close to tell if one is within that margin. Signs are counted likewise. A percentage is null where the mean size is within the margin. Agreement between methods doesn't show that they're right.", "quantities": [{"quantity": "the mean surface energy of its two faces, in J/m²", "methods_and_checks": ["Single points, in VASP unless another code is named, on r²SCAN+rVV10 structures that the learned potential PET-MAD searched, at 0 K with static nuclei. One-shot HSE06 is HSE06's energy and levels on r²SCAN+rVV10's orbitals, without self-consistency. r²SCAN+rVV10's bare surface energies, as means over Wulff shapes, against 17 measured on oxides, nearly all by calorimetry on powders: 28% off on average (our mark is 25%), and 7 are too large in size; the changes between them are 79% off (mark 50%), and 37 of 49 go the right way. This missed our marks. The measurements disagree too: monoclinic ZrO2 has 3.45 J/m² by its heat of solution (Radha et al., 2009), and 1.93 by that of adsorbing water (Drazin and Castro, 2015). r²SCAN+rVV10's shifts of the outer atoms, against 18 from diffraction on TiO2, Al2O3, MgO and ZnO: 64% off on average (our mark is 40%), and 12 are too large in size; 16 of 18 have the right sign. This missed our marks. A search with twice the effort, from another seed, found a lower form, by over 0.02 J/m², in 0 of 40 bare films that keep their phase. The largest gain was 0.00 J/m², or 0% of their mean surface energy. The records give the forms so found, but a film with no such start may have missed as much."], "members": [{"member": "1×1", "r²SCAN+rVV10": 2.033, "r²SCAN": 1.767, "PBEsol": 1.699, "LDA": 1.988, "one-shot HSE06": 1.617, "HSE06": 1.612}, {"member": "1×2", "r²SCAN+rVV10": 1.955, "r²SCAN": 1.685, "PBEsol": 1.592, "LDA": 1.87, "one-shot HSE06": 1.507, "HSE06": 1.502}, {"member": "2×1", "r²SCAN+rVV10": 2.033, "r²SCAN": 1.767, "PBEsol": 1.699, "LDA": 1.988, "one-shot HSE06": 1.616, "HSE06": 1.612}], "agreement": {"margin": 0.02, "all methods": {"on_each_member's_sign": {"agree": 3, "disagree": 0}, "on_each_pair's_order": {"agree": 2, "disagree": 0, "too_close_to_tell": 1}}, "r²SCAN against r²SCAN+rVV10": {"on_each_member's_sign": {"agree": 3, "disagree": 0}, "on_each_pair's_order": {"agree": 2, "disagree": 0, "too_close_to_tell": 1}, "mean_difference": -0.267, "mean_absolute_difference_as_percent_of_the_mean_size": 13.3, "mean_absolute_difference_in_changes_between_members_as_percent_of_their_mean_size": 5.1}, "PBEsol against r²SCAN+rVV10": {"on_each_member's_sign": {"agree": 3, "disagree": 0}, "on_each_pair's_order": {"agree": 2, "disagree": 0, "too_close_to_tell": 1}, "mean_difference": -0.344, "mean_absolute_difference_as_percent_of_the_mean_size": 17.1, "mean_absolute_difference_in_changes_between_members_as_percent_of_their_mean_size": 37.2}, "LDA against r²SCAN+rVV10": {"on_each_member's_sign": {"agree": 3, "disagree": 0}, "on_each_pair's_order": {"agree": 2, "disagree": 0, "too_close_to_tell": 1}, "mean_difference": -0.0583, "mean_absolute_difference_as_percent_of_the_mean_size": 2.9, "mean_absolute_difference_in_changes_between_members_as_percent_of_their_mean_size": 51.3}, "one-shot HSE06 against r²SCAN+rVV10": {"on_each_member's_sign": {"agree": 3, "disagree": 0}, "on_each_pair's_order": {"agree": 2, "disagree": 0, "too_close_to_tell": 1}, "mean_difference": -0.427, "mean_absolute_difference_as_percent_of_the_mean_size": 21.3, "mean_absolute_difference_in_changes_between_members_as_percent_of_their_mean_size": 41.0}, "HSE06 against r²SCAN+rVV10": {"on_each_member's_sign": {"agree": 3, "disagree": 0}, "on_each_pair's_order": {"agree": 2, "disagree": 0, "too_close_to_tell": 1}, "mean_difference": -0.432, "mean_absolute_difference_as_percent_of_the_mean_size": 21.5, "mean_absolute_difference_in_changes_between_members_as_percent_of_their_mean_size": 41.0}}}, {"quantity": "the film's energy over the compound's usual crystal, in meV per cation", "methods_and_checks": ["Single points, in VASP unless another code is named, on r²SCAN+rVV10 structures that the learned potential PET-MAD searched, at 0 K with static nuclei. One-shot HSE06 is HSE06's energy and levels on r²SCAN+rVV10's orbitals, without self-consistency. r²SCAN+rVV10's bare surface energies, as means over Wulff shapes, against 17 measured on oxides, nearly all by calorimetry on powders: 28% off on average (our mark is 25%), and 7 are too large in size; the changes between them are 79% off (mark 50%), and 37 of 49 go the right way. This missed our marks. The measurements disagree too: monoclinic ZrO2 has 3.45 J/m² by its heat of solution (Radha et al., 2009), and 1.93 by that of adsorbing water (Drazin and Castro, 2015). r²SCAN+rVV10's shifts of the outer atoms, against 18 from diffraction on TiO2, Al2O3, MgO and ZnO: 64% off on average (our mark is 40%), and 12 are too large in size; 16 of 18 have the right sign. This missed our marks. A search with twice the effort, from another seed, found a lower form, by over 0.02 J/m², in 0 of 40 bare films that keep their phase. The largest gain was 0.00 J/m², or 0% of their mean surface energy. The records give the forms so found, but a film with no such start may have missed as much."], "members": [{"member": "1×1", "r²SCAN+rVV10": 557.6, "r²SCAN": 484.7, "PBEsol": 466.0, "LDA": 545.2, "one-shot HSE06": 443.3, "HSE06": 442.1}, {"member": "1×2", "r²SCAN+rVV10": 536.1, "r²SCAN": 462.2, "PBEsol": 436.7, "LDA": 512.7, "one-shot HSE06": 413.3, "HSE06": 411.9}, {"member": "2×1", "r²SCAN+rVV10": 557.6, "r²SCAN": 484.6, "PBEsol": 466.0, "LDA": 545.2, "one-shot HSE06": 443.3, "HSE06": 442.0}], "agreement": {"margin": 3.0, "all methods": {"on_each_member's_sign": {"agree": 3, "disagree": 0}, "on_each_pair's_order": {"agree": 2, "disagree": 0, "too_close_to_tell": 1}}, "r²SCAN against r²SCAN+rVV10": {"on_each_member's_sign": {"agree": 3, "disagree": 0}, "on_each_pair's_order": {"agree": 2, "disagree": 0, "too_close_to_tell": 1}, "mean_difference": -73.3, "mean_absolute_difference_as_percent_of_the_mean_size": 13.3, "mean_absolute_difference_in_changes_between_members_as_percent_of_their_mean_size": 4.7}, "PBEsol against r²SCAN+rVV10": {"on_each_member's_sign": {"agree": 3, "disagree": 0}, "on_each_pair's_order": {"agree": 2, "disagree": 0, "too_close_to_tell": 1}, "mean_difference": -94.2, "mean_absolute_difference_as_percent_of_the_mean_size": 17.1, "mean_absolute_difference_in_changes_between_members_as_percent_of_their_mean_size": 36.3}, "LDA against r²SCAN+rVV10": {"on_each_member's_sign": {"agree": 3, "disagree": 0}, "on_each_pair's_order": {"agree": 2, "disagree": 0, "too_close_to_tell": 1}, "mean_difference": -16.1, "mean_absolute_difference_as_percent_of_the_mean_size": 2.9, "mean_absolute_difference_in_changes_between_members_as_percent_of_their_mean_size": 51.2}, "one-shot HSE06 against r²SCAN+rVV10": {"on_each_member's_sign": {"agree": 3, "disagree": 0}, "on_each_pair's_order": {"agree": 2, "disagree": 0, "too_close_to_tell": 1}, "mean_difference": -117.0, "mean_absolute_difference_as_percent_of_the_mean_size": 21.3, "mean_absolute_difference_in_changes_between_members_as_percent_of_their_mean_size": 39.5}, "HSE06 against r²SCAN+rVV10": {"on_each_member's_sign": {"agree": 3, "disagree": 0}, "on_each_pair's_order": {"agree": 2, "disagree": 0, "too_close_to_tell": 1}, "mean_difference": -118.0, "mean_absolute_difference_as_percent_of_the_mean_size": 21.5, "mean_absolute_difference_in_changes_between_members_as_percent_of_their_mean_size": 40.5}}}, {"quantity": "the film's gap, in eV", "methods_and_checks": ["Single points, in VASP unless another code is named, on r²SCAN+rVV10 structures that the learned potential PET-MAD searched, at 0 K with static nuclei. One-shot HSE06 is HSE06's energy and levels on r²SCAN+rVV10's orbitals, without self-consistency. The crystals' ionisation energies in HSE06, one-shot or self-consistent, against 9 from photoemission on oxides and GaN: 7% off on average (our mark is 10%), and 3 are too large in size; the changes between them are 71% off (mark 50%), and 24 of 27 go the right way. This missed our marks. A search with twice the effort, from another seed, found a lower form, by over 0.02 J/m², in 0 of 40 bare films that keep their phase. The largest gain was 0.00 J/m², or 0% of their mean surface energy. The records give the forms so found, but a film with no such start may have missed as much. One-shot gaps are wider than self-consistent ones by 10% in TiO2, 32% in CeO2, and within 5% of them in our other compounds that had both."], "members": [{"member": "1×1", "r²SCAN+rVV10": 4.18, "one-shot HSE06": 5.39, "HSE06": 5.26}, {"member": "1×2", "r²SCAN+rVV10": 4.65, "one-shot HSE06": 5.88, "HSE06": 5.76}, {"member": "2×1", "r²SCAN+rVV10": 4.18, "one-shot HSE06": 5.39, "HSE06": 5.26}], "agreement": {"margin": 0.05, "all methods": {"on_each_member's_sign": {"agree": 3, "disagree": 0}, "on_each_pair's_order": {"agree": 2, "disagree": 0, "too_close_to_tell": 1}}, "one-shot HSE06 against r²SCAN+rVV10": {"on_each_member's_sign": {"agree": 3, "disagree": 0}, "on_each_pair's_order": {"agree": 2, "disagree": 0, "too_close_to_tell": 1}, "mean_difference": 1.22, "mean_absolute_difference_as_percent_of_the_mean_size": 28.1, "mean_absolute_difference_in_changes_between_members_as_percent_of_their_mean_size": 4.3}, "HSE06 against r²SCAN+rVV10": {"on_each_member's_sign": {"agree": 3, "disagree": 0}, "on_each_pair's_order": {"agree": 2, "disagree": 0, "too_close_to_tell": 1}, "mean_difference": 1.09, "mean_absolute_difference_as_percent_of_the_mean_size": 25.1, "mean_absolute_difference_in_changes_between_members_as_percent_of_their_mean_size": 6.4}}}, {"quantity": "the crystal's ionisation energy through the film's faces, as their mean, in eV", "methods_and_checks": ["Single points, in VASP unless another code is named, on r²SCAN+rVV10 structures that the learned potential PET-MAD searched, at 0 K with static nuclei. One-shot HSE06 is HSE06's energy and levels on r²SCAN+rVV10's orbitals, without self-consistency. The crystals' ionisation energies in HSE06, one-shot or self-consistent, against 9 from photoemission on oxides and GaN: 7% off on average (our mark is 10%), and 3 are too large in size; the changes between them are 71% off (mark 50%), and 24 of 27 go the right way. This missed our marks. A search with twice the effort, from another seed, found a lower form, by over 0.02 J/m², in 0 of 40 bare films that keep their phase. The largest gain was 0.00 J/m², or 0% of their mean surface energy. The records give the forms so found, but a film with no such start may have missed as much. One-shot gaps are wider than self-consistent ones by 10% in TiO2, 32% in CeO2, and within 5% of them in our other compounds that had both."], "members": [{"member": "1×1", "r²SCAN+rVV10": 7.78, "one-shot HSE06": 8.52, "HSE06": 8.5}, {"member": "1×2", "r²SCAN+rVV10": 8.06, "one-shot HSE06": 8.8, "HSE06": 8.81}, {"member": "2×1", "r²SCAN+rVV10": 7.78, "one-shot HSE06": 8.52, "HSE06": 8.5}], "agreement": {"margin": 0.05, "all methods": {"on_each_member's_sign": {"agree": 3, "disagree": 0}, "on_each_pair's_order": {"agree": 2, "disagree": 0, "too_close_to_tell": 1}}, "one-shot HSE06 against r²SCAN+rVV10": {"on_each_member's_sign": {"agree": 3, "disagree": 0}, "on_each_pair's_order": {"agree": 2, "disagree": 0, "too_close_to_tell": 1}, "mean_difference": 0.74, "mean_absolute_difference_as_percent_of_the_mean_size": 9.4, "mean_absolute_difference_in_changes_between_members_as_percent_of_their_mean_size": 0.0}, "HSE06 against r²SCAN+rVV10": {"on_each_member's_sign": {"agree": 3, "disagree": 0}, "on_each_pair's_order": {"agree": 2, "disagree": 0, "too_close_to_tell": 1}, "mean_difference": 0.73, "mean_absolute_difference_as_percent_of_the_mean_size": 9.3, "mean_absolute_difference_in_changes_between_members_as_percent_of_their_mean_size": 10.7}}}, {"quantity": "the mean surface stress, in N/m", "methods_and_checks": ["Single points, in VASP unless another code is named, on r²SCAN+rVV10 structures that the learned potential PET-MAD searched, at 0 K with static nuclei. One-shot HSE06 is HSE06's energy and levels on r²SCAN+rVV10's orbitals, without self-consistency. It hasn't been checked against measurements. A search with twice the effort, from another seed, found a lower form, by over 0.02 J/m², in 0 of 40 bare films that keep their phase. The largest gain was 0.00 J/m², or 0% of their mean surface energy. The records give the forms so found, but a film with no such start may have missed as much."], "members": [{"member": "1×1", "r²SCAN+rVV10": 3.75}, {"member": "1×2", "r²SCAN+rVV10": 0.95}, {"member": "2×1", "r²SCAN+rVV10": 3.77}]}]}